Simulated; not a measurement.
{"material": "amorphous Ge₃₅As₅Se₆₀", "nominal_atomic_percent": {"As": 5.0, "Ge": 35.0, "Se": 60.0}, "how_its_cells_were_made": "A learned potential (a NEP) cooled 6 melts of about 100 atoms (starting temperature 1200 K) at 0.7 K/ps, under 0.3 GPa, and another, PET-MAD, annealed them. VASP, in r²SCAN+rVV10 without spin, then relaxed each glass's atoms and volume at 0 K. The melts were cooled under a load, which was chosen to bring six trial glasses near their measured densities. So fast a quench leaves more disorder than a real glass has, and the composition may really crystallise or unmix.", "cell": "Number 5 of 6. One cell's values scatter about the glass's.", "atoms_in_the_cell": {"As": 4, "Ge": 35, "Se": 60}, "structure": {"method": "A learned potential's quench, last relaxed in r²SCAN+rVV10 by our DFT code.", "cubic_cell_side_angstrom": 14.285, "positions_angstrom": {"As": [[5.08, 4.13, 2.42], [10.44, 8.99, 11.26], [1.39, 4.57, 11.11], [11.93, 4.17, 1.17]], "Ge": [[7.5, 11.03, 7.47], [11.52, 4.85, 8.68], [11.97, 13.3, 4.43], [9.43, 0.46, 10.35], [2.99, 10.25, 13.14], [8.63, 12.03, 0.92], [6.15, 6.4, 2.33], [6.77, 5.94, 13.03], [1.0, 4.08, 0.03], [5.4, 2.66, 5.5], [13.54, 10.28, 3.61], [7.92, 11.58, 4.16], [7.05, 0.65, 2.8], [9.5, 5.7, 11.54], [7.65, 0.5, 13.32], [11.75, 9.82, 7.56], [4.02, 4.27, 0.19], [2.01, 12.03, 1.13], [1.82, 13.38, 8.24], [2.43, 5.89, 8.32], [3.18, 8.63, 10.53], [4.05, 10.67, 7.77], [13.29, 7.25, 5.33], [11.41, 1.64, 7.32], [10.45, 10.33, 5.53], [11.63, 12.04, 10.42], [9.48, 7.18, 0.79], [11.63, 13.74, 13.72], [5.69, 12.52, 5.51], [11.65, 4.66, 4.9], [4.71, 14.26, 7.0], [13.93, 13.74, 2.56], [4.2, 6.09, 5.1], [1.29, 2.76, 9.43], [11.28, 1.87, 11.41]], "Se": [[9.92, 8.98, 8.86], [3.39, 10.11, 1.21], [14.14, 3.87, 2.06], [13.92, 4.97, 5.54], [8.25, 9.4, 5.65], [3.05, 4.68, 3.56], [9.13, 13.79, 2.45], [2.13, 13.81, 2.58], [2.41, 5.99, 14.27], [4.11, 6.55, 9.89], [5.29, 13.42, 3.23], [9.96, 1.2, 13.76], [8.88, 4.93, 13.75], [9.84, 12.57, 5.9], [11.21, 9.97, 3.28], [10.3, 3.73, 6.64], [2.63, 2.37, 14.14], [13.38, 0.63, 0.44], [5.87, 7.54, 0.21], [2.49, 0.62, 6.41], [7.02, 12.53, 13.58], [5.37, 4.15, 12.51], [2.5, 7.22, 6.37], [10.81, 11.61, 14.27], [12.55, 10.09, 11.42], [1.77, 0.69, 10.25], [12.75, 13.85, 11.55], [9.56, 3.93, 10.02], [2.61, 3.58, 7.66], [10.98, 6.93, 4.88], [0.41, 6.18, 9.58], [9.28, 0.82, 7.98], [5.86, 9.25, 8.09], [10.9, 3.26, 3.18], [5.9, 5.0, 6.27], [7.98, 10.11, 2.0], [6.49, 1.77, 0.7], [7.69, 2.09, 4.5], [11.54, 6.88, 11.6], [4.34, 12.79, 8.95], [13.95, 11.36, 1.45], [9.32, 12.35, 10.69], [13.67, 8.43, 7.36], [7.59, 7.06, 11.1], [13.77, 4.03, 12.45], [2.07, 12.45, 13.08], [12.99, 0.86, 5.83], [4.85, 9.89, 11.69], [5.08, 7.9, 3.82], [5.95, 1.77, 7.81], [13.87, 11.81, 5.33], [0.38, 8.21, 3.61], [3.66, 11.15, 5.5], [1.5, 8.65, 12.22], [12.56, 11.97, 8.25], [8.43, 6.05, 2.75], [12.79, 2.58, 9.11], [7.23, 1.13, 11.09], [11.82, 6.53, 1.29], [2.09, 9.91, 8.86]]}}, "density": {"method": "The volume that VASP's r²SCAN+rVV10 gave after the learned potential's quench.", "known_error": "It was about 4% under the measured density in 32 chalcogenide glasses and films.", "g_per_cm3": 4.32}, "thermal_conductivity": {"method": "Calculated by the harmonic theory of Allen and Feldman, in r²SCAN+rVV10 without spin, by our plane-wave PAW DFT code. That relaxed the cell's atoms again at its volume, to 0.003 eV/Å, and found its force constants by perturbation theory, at 300 eV and Γ. They were interpolated to 4×4×4 wavevectors, with the long-ranged forces of the Born charges. A mode's diffusivity sums its couplings to the others by the heat flux, and we gave that sum's delta function a Gaussian's standard deviation of 0.42 meV, which is four spacings of the lower half of the modes. The modes have Bose–Einstein statistics, and the structure is frozen at every temperature. Anharmonicity, the long free paths of sound waves, any electrons' heat and a film's interfaces are left out.", "known_error": "It usually reads low, and it failed its check on changes. For about 35 chalcogenide glasses and films at room temperature, it gave a median of about 0.75 of the measured value, and 0.6 to 1.15 for eight in ten. Most bulk selenides read about 0.7, as did Ge₂Sb₂Te₅, the best-measured film, while one laboratory's films and two Te-rich glasses mostly read high. It followed the changes among bulk Ge–Ga–Se glasses, but among like tellurides it did worse than assuming none. Other temperatures are unchecked, and many such glasses soften or crystallise below 600 K.", "at_300_k_w_per_m_k": 0.167, "along_x_y_and_z_at_300_k_w_per_m_k": [0.141, 0.145, 0.216], "by_temperature_w_per_m_k": {"100 K": 0.147, "150 K": 0.158, "200 K": 0.163, "250 K": 0.166, "300 K": 0.167, "400 K": 0.169, "500 K": 0.17, "600 K": 0.17}}, "dielectric_response": {"method": "Perturbation theory in r²SCAN+rVV10 by our DFT code, on one shifted k-point, with the ions' part from the harmonic modes at Γ. One soft mode can dominate that part in a cell.", "known_error": "These weren't checked against measurements, and defect levels in a quenched cell's gap can inflate them. In 99 chalcogenide cells the electronic constant was a median 6% above that of a method in VASP, and the static one 9%. In this cell, the program warned that the k-points may be too few for this response.", "electronic_dielectric_constant": 7.15, "static_dielectric_constant": 11.9, "mean_born_charges_e": {"As": 1.17, "Ge": 2.22, "Se": -1.37}}, "run_times": ["r²SCAN+rVV10 relaxation, perturbation theory with a field and Allen–Feldman sums in our DFT code (99 atoms): 1,067 s on 16 vCPUs (AMD EPYC)."]}